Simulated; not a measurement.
{"formula": "C10H8N6Se2Zn", "space_group": "Cmce", "property": "surface energy and band edges", "of": {"face": "(0 0 1)", "terminations": ["Se, with C at 1.72 Å, N (out of C2N3) at 2.86 Å and Zn at 4.09 Å beneath it as cut", "Se, with 2 H at 0.19 Å, C2N2 (out of C2N3) at 0.99 Å, C at 1.72 Å, C4H4 at 1.90 Å, C2N3 at 2.82 Å, 2 H at 3.61 Å and Zn at 4.09 Å beneath it as cut"]}, "method": {"name": "r²SCAN+rVV10 on a slab, with HSE06 for the band edges that are marked so", "program": "dft", "known_error": "In our tests on ten faces, ionisation energies were on average 0.4 eV off in HSE06 and 0.8 in r²SCAN, and up to 1.1 and 1.7 too low (MgO), and seven faces' affinities 0.3 and 0.4 eV off on average, and up to 0.9 and 1.2; the surface energy is untested."}, "notes": ["The band edges are the crystal's own, and leave out the face's states in the gap, which either side may hold.", "Layers, chains or molecules can stay where the learned potential left them, with forces under the limit, so the outer atoms' moves are unsure.", "The cut isn't flat, but goes round some atoms.", "The cut breaks 2.7 Zn–N (2.28 Å) bonds per nm², for the two new faces together.", "The slab's two sides differ, so its energy and stress are their means, and any pair of numbers is in the order of the terminations.", "The slab is bare and stoichiometric. A learned potential (PET-OMat) chose its cut and starting positions, from which r²SCAN+rVV10 relaxed it, with its middle held. A reconstruction may have been missed.", "The remaining notes are on the crystal's structure and ground state.", "The gap in r²SCAN+rVV10 is typically 20 to 30% too narrow, by our tests."], "caution": "Some of these results are doubtful; see the notes after them.", "structure": {"cell": {"a": 9.405, "b": 15.651, "c": 8.78}, "sites": [["Zn", "4a", 0, 0, 0], ["C", "8e", 0.25, 0.0254, 0.25], ["C", "8e", 0.25, 0.1962, 0.25], ["C", "8f", 0, 0.1194, 0.7293], ["C", "16g", 0.1728, 0.15, 0.1445], ["N", "8f", 0, 0.1021, 0.86], ["N", "16g", 0.1672, 0.0645, 0.1482], ["H", "8e", 0.25, 0.2654, 0.25], ["H", "8e", 0.25, 0.4563, 0.25], ["H", "16g", 0.1129, 0.1814, 0.0553], ["Se", "8f", 0, 0.1435, 0.5339]], "relaxed_in": "r²SCAN+rVV10", "starting_structure": "a measured one from the Crystallography Open Database", "slab": {"atoms": 162, "thickness_A": 26.3, "surface_cell": {"a": 9.13, "b": 9.13, "gamma": 62.0}}}, "values": {"mean_surface_energy_J_per_m2": 0.27, "ionisation_energy_eV": [7.43, 6.36], "electron_affinity_eV": [5.2, 4.13], "ionisation_energy_hse06_eV": [7.85, 6.76], "electron_affinity_hse06_eV": [4.82, 3.73], "filled_surface_states_above_valence_top_eV": 0.99, "mean_tensile_surface_stress_averaged_over_directions_N_per_m": -0.1, "outer_atoms_move_out_from_slab_middle_A": [{"Se": -1.42}, {"Se": -0.03}]}, "ground_state": {"method": "r²SCAN+rVV10", "program": "dft", "energy_above_hull_meV_per_atom": 270, "magnetic_order": "none"}, "notes_on_the_results": {"notes": ["Relaxing moves Se atoms by up to 1.7 Å, so the values are of a face that has rearranged, and may no longer end as it was cut.", "The remaining notes are on the crystal's structure and ground state.", "Its volume ends 6% smaller and its cell's b ends 6% shorter than in the measured structure from which it began. The calculation leaves out thermal and zero-point expansion."]}, "run_times": {"this_property": ["The learned potential PET-OMat, first guess at the structure, which DFT may not use (54 atoms): 23 s on 4 vCPUs (AMD EPYC).", "The learned potential PET-OMat, screening and relaxations of candidate slabs, 5 runs: from 7 s (at most 128 atoms) to 21 min (at most 200 atoms, 7 faces) on 16 vCPUs, summing to 42 min.", "r²SCAN+rVV10 single point, 17 runs: from 11 s (108 atoms, 4 k-points, cell with vacuum) to 4.4 min (270 atoms, 6 k-points, cell with vacuum) on 16 vCPUs, summing to 26 min.", "r²SCAN+rVV10 relaxation in a fixed cell, 8 runs (cell with vacuum): from 45 s (162 atoms, 2 k-points, 9 steps) to 7.2 min (162 atoms, 2 k-points, 20 steps) on 16 vCPUs, summing to 30 min.", "r²SCAN+rVV10 single point with band energies, 5 runs: from 11 s (54 atoms, 3×3×3 k-mesh, bands at 1 k-point) to 9.6 min (270 atoms, 6 k-points, bands at 14 k-points, cell with vacuum) on 16 vCPUs, summing to 18 min.", "HSE06 single point with band energies (54 atoms, 3×3×3 k-mesh, bands at 4 k-points): 34 s on 32 vCPUs (AMD EPYC).", "HSE06 single point, 3 runs (cell with vacuum): from 98 s to 5.8 min (both of those: 162 atoms, 2 k-points) on 16 vCPUs, summing to 9.5 min.", "Together these used 34 vCPU-hours.", "These runs were for 4 cuts of its faces together."]}}